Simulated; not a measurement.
{"formula": "Sc2SiO5", "space_group": "C2/c", "property": "orbital make-up of the electronic states", "method": {"name": "r²SCAN, with Löwdin's projections of the states", "program": "our DFT code", "known_error": "In our tests on 61 crystals, our DFT code and VASP agreed within 0.05 eV on a centre and 1 point on a share nine times in ten, but another choice of orbitals often changes a share by 10 to 60% of itself, and typically moves a centre by 0.1 eV, or by 0.3 for an early metal's d and 0.7 for a metal's p."}, "notes": ["Our DFT code projects the states on free atoms' orbitals, made orthogonal by Löwdin's method, and our own script averages over energy, so counts and shares are approximate.", "A shell's centre is the mean energy of the middle 80% of its filled states, over all its element's atoms, and its marks are the means around their 10% and 90% points. Its count includes its share of the bonds, so a formally empty shell has one too.", "What a shell has below the lowest energy that is counted, as in the 2s bands of N, O and F, is left out, so its count can be short.", "Energies are from the valence-band top, and states are counted down to −12 eV. A shell may have gaps between its marks, so its centre is a mean and needn't be a level. Weight in a distant band can pull a mark far out, and the centre too.", "The shares of the highest filled and the lowest empty state are means over any states that are degenerate with them. Those within 0.3 eV can differ, since a flatter band nearby can outweigh that state.", "The rest of the states lies in shells that aren't named, such as most elements' outer s, or in no orbital, as between the atoms. Most metals' empty p shells aren't projected on, so their neighbours' counts and shares take in part of that weight.", "The d shell of Sc is wide enough to take in part of the neighbours' states, so its weight in the filled states can be too high.", "The remaining notes are on the crystal's structure and ground state.", "The gap in r²SCAN is typically 20 to 30% too narrow, by our tests."], "structure": {"cell": {"a": 13.664, "b": 6.426, "c": 9.966, "beta": 121.01}, "sites": [["Sc", "8f", 0.0452, 0.2455, 0.4872], ["Sc", "8f", 0.1409, 0.1172, 0.8445], ["Si", "8f", 0.1812, 0.4024, 0.309], ["O", "8f", 0.0137, 0.0956, 0.8927], ["O", "8f", 0.0814, 0.4718, 0.1346], ["O", "8f", 0.1294, 0.2046, 0.3549], ["O", "8f", 0.2021, 0.156, 0.6878], ["O", "8f", 0.2025, 0.4164, 0.934]], "relaxed_in": "r²SCAN", "starting_structure": "a calculated one from the Materials Project"}, "values": {"filled_shells": {"Sc 3d": {"electrons_per_atom": 1.1, "centre_eV": -2.35, "lower_mark_eV": -4.5, "upper_mark_eV": -0.7}, "Si 3p": {"electrons_per_atom": 0.9, "centre_eV": -3.81, "lower_mark_eV": -4.5, "upper_mark_eV": -2.0}, "O 2p": {"electrons_per_atom": 5.1, "centre_eV": -2.04, "lower_mark_eV": -4.6, "upper_mark_eV": -0.4}}, "shares_within_0.3_eV_of_the_valence_band_top_percent": {"O 2p": 94, "Sc 3d": 4, "the rest": 2}, "shares_within_0.3_eV_of_the_conduction_band_bottom_percent": {"Sc 3d": 91, "O 2p": 5, "the rest": 4}, "shares_of_the_highest_filled_state_percent": {"O 2p": 92, "Sc 3d": 6, "the rest": 1}, "shares_of_the_lowest_empty_state_percent": {"Sc 3d": 92, "O 2p": 4, "the rest": 4}}, "ground_state": {"method": "r²SCAN", "program": "our DFT code", "energy_above_hull_meV_per_atom": 15, "magnetic_order": "none"}, "run_times": {"this_property": ["Our DFT code, r²SCAN single point with density of states (32 atoms, 5×5×5 k-mesh, 11×11×11 k-mesh for the density of states): 2.2 min on 16 vCPUs (AMD EPYC)."]}}